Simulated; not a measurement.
{"formula": "C18H14Cl2N2O2", "space_group": "P-1", "property": "band gap", "method": {"name": "HSE06, without phonons or spin–orbit coupling, but for the values that name the coupling", "program": "dft", "known_error": "In our tests on crystals of molecules or rare-gas atoms, HSE06's gap was 2 to 4.6 eV narrower than our G₀W₀'s and 3.8 narrower than one measured band gap, though 0.3 above one edge of absorption."}, "notes": ["HSE06's band edges were sought on its k-mesh, at points where the ground state's bands lie at or near their edges, and where its own levels pointed to a narrower gap. So a place that symmetry doesn't fix is usually taken from those bands, and is only rough.", "Coordinates of k are in the reciprocal axes of the conventional cell."], "caution": "The crystal's structure or ground state is in some doubt; see the notes after the results.", "values": {"band_gap_eV": 4.2, "gap_type": "indirect, but nearly direct", "valence_top_at": "near k = (0.39, 0.14, −0.32)", "conduction_bottom_at": "zone-boundary point k = (0.5, −0.5, 0)", "least_direct_gap_eV": 4.23, "least_direct_gap_at": "zone-boundary point k = (0.5, −0.5, 0)", "band_gap_with_spin_orbit_eV": 4.2}, "structure": {"cell": {"a": 6.685, "b": 9.247, "c": 13.482, "alpha": 104.36, "beta": 101.68, "gamma": 97.42}, "sites": [["C", "2i", 0.0235, 0.259, 0.1677], ["C", "2i", 0.0378, 0.9912, 0.1319], ["C", "2i", 0.0674, 0.8903, 0.8427], ["C", "2i", 0.0945, 0.6158, 0.8172], ["C", "2i", 0.1192, 0.5399, 0.8955], ["C", "2i", 0.247, 0.7394, 0.3333], ["C", "2i", 0.2266, 0.8904, 0.3605], ["C", "2i", 0.2243, 0.2872, 0.153], ["C", "2i", 0.1857, 0.5707, 0.732], ["C", "2i", 0.2713, 0.6657, 0.4116], ["C", "2i", 0.2375, 0.0231, 0.1182], ["C", "2i", 0.2326, 0.4243, 0.8919], ["C", "2i", 0.2512, 0.8956, 0.5321], ["C", "2i", 0.27, 0.7434, 0.5142], ["C", "2i", 0.3329, 0.1703, 0.1287], ["C", "2i", 0.2897, 0.4479, 0.7253], ["C", "2i", 0.3147, 0.665, 0.5989], ["C", "2i", 0.3157, 0.3775, 0.8053], ["H", "2i", 0.0348, 0.1249, 0.878], ["H", "2i", 0.0338, 0.6871, 0.6295], ["H", "2i", 0.0539, 0.5794, 0.9623], ["H", "2i", 0.2444, 0.6814, 0.2526], ["H", "2i", 0.2085, 0.954, 0.3028], ["H", "2i", 0.1972, 0.1723, 0.4616], ["H", "2i", 0.2246, 0.9153, 0.8341], ["H", "2i", 0.2946, 0.5491, 0.3949], ["H", "2i", 0.2993, 0.4026, 0.1624], ["H", "2i", 0.3135, 0.3062, 0.4316], ["H", "2i", 0.2567, 0.372, 0.956], ["H", "2i", 0.3467, 0.4071, 0.656], ["H", "2i", 0.401, 0.2851, 0.7993], ["H", "2i", 0.4887, 0.1937, 0.1178], ["O", "2i", 0.1855, 0.272, 0.4509], ["O", "2i", 0.4823, 0.6219, 0.6149], ["N", "2i", 0.167, 0.6452, 0.6518], ["N", "2i", 0.2304, 0.9681, 0.4589], ["Cl", "2i", 0.2672, 0.0053, 0.659], ["Cl", "2i", 0.3692, 0.8742, 0.0859]], "relaxed_in": "r²SCAN+rVV10", "starting_structure": "a measured one from the Crystallography Open Database"}, "ground_state": {"method": "r²SCAN+rVV10", "program": "dft", "energy_above_hull_meV_per_atom": 266, "band_gap_eV": 3.41, "magnetic_order": "none"}, "notes_on_the_results": {"notes": ["Spin–orbit coupling doesn't change the gap in r²SCAN on this structure, and so is taken not to change HSE06's.", "The remaining notes are on the crystal's structure and ground state.", "The crystal's relaxation moved far from the starting structure.", "Its volume ends 9% smaller than in the measured structure from which it began. The calculation leaves out thermal and zero-point expansion."]}, "run_times": {"this_property": ["HSE06 single point with band energies (76 atoms, 12 k-points, bands at 7 k-points): 60 s on 32 vCPUs (Intel Xeon).", "r²SCAN single point, 2 runs (76 atoms): 31 s (16 k-points) and 43 s (60 k-points) on 16 vCPUs (Intel Xeon).", "r²SCAN single point with band energies, 2 runs (76 atoms, 16 k-points): 27 s (bands at 22 k-points) and 59 s (bands at 70 k-points) on 16 vCPUs (Intel Xeon).", "r²SCAN+SOC single point with band energies (76 atoms, 16 k-points, with a search for the band edges over many further k-points): 53 s on 16 vCPUs (Intel Xeon).", "Together these used 89 vCPU-minutes.", "Of these, the runs added for a study of the band edges with spin–orbit coupling (methods run: r²SCAN, r²SCAN+SOC) used 57 vCPU-minutes.", "A calculation may also rest on runs that weren't added for it."]}}